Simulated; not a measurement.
{"fragment": "CHCHCCHCHC", "formula": "C6H4", "face": "Ni(111)", "about": "Part of a network of reactions for the thermal atomic layer deposition of Ni on itself. The slab was cut from the crystal at rev-vdW-DF2's lattice (a = 3.497 Å), and is 6.1 Å thick, with its lowest 50% of atoms held. It's a magnet in rev-vdW-DF2, with up to 0.7 μB on an atom, and the learned potentials that proposed its structures take no spin. In rev-vdW-DF2's tests of this slab with Cl, CO and an adatom, a finer k-mesh than the energies' moved an energy of adsorption by up to 0.01 eV (0.8%), a wider cell (where the site was the same) by 0.007 eV (0.4%), and more held layers by 0.01 eV (0.6%), where the percentages are of those energies' mean size. r²SCAN+rVV10 makes the clean slab a stronger magnet than rev-vdW-DF2 does (0.81 μB an atom against 0.65), and can stand apart on it: counted from CH₄ and H₂, it puts a C atom 0.48 eV higher, against at most 0.13 on the pure metals without spin.", "method": "Plane-wave PAW DFT. rev-vdW-DF2 made the structures and vibrations, from starts that learned potentials proposed, and r²SCAN+rVV10, optB88-vdW and RPBE are single points on those structures. optB88-vdW is close kin to rev-vdW-DF2, so their agreement shows little, and RPBE has no dispersion, so it binds large fragments too weakly. A star marks what is adsorbed. Each fragment is alone in its cell on a clean face, where a film that grows is crowded and rough. Energies are electronic, with no zero-point energy unless they say so. The slab is Ni64, with its lowest 32 atoms held, in a cell of 0.85 nm² by 22.5 Å, with a dipole correction. Its k-mesh is 2×2 shifted for structures and 3×3 shifted for energies, which are extrapolated from a Gaussian smearing of 0.2 eV. Each energy had a search for lower electronic states. rev-vdW-DF2's also tested for a magnet, and the other methods have spin only where it found one. Free molecules and solids were relaxed in rev-vdW-DF2 too, in cells and meshes of their own, and each method has one cutoff for them and the slab. Atoms count as bonded within 1.22 times the sum of their covalent radii plus 0.1 Å, and hollows of different stacking aren't told apart. Wavenumbers are with the slab held still, so by the reduced mass the stretch of a bond to one of its atoms is too low, by up to about half where that atom is much the lighter.", "search": "The learned potential PET-MAD relaxed 112 starts, which were made by docking it at random sites. It then tried 96 changes to the lowest. Another learned potential relaxed 144 more starts. DFT relaxed 5 of the proposed structures.", "known_errors": ["Against 9 binding energies of H, O and small molecules on Ru, Rh and Ir, derived from measurements, the mean absolute error was 0.33 eV (29% of the mean size) in rev-vdW-DF2, 0.49 (43%) in r²SCAN+rVV10, 0.33 (29%) in optB88-vdW and 0.29 (25%) in RPBE. In rev-vdW-DF2, all of them were too strong. RPBE's error is mostly that of NH₃ and two alkanes, which it binds too weakly or not at all. In rev-vdW-DF2, 7 differences between them of over 0.2 eV (0.61 on average) were 25% off, and 100% had the right sign. So rev-vdW-DF2 missed our pass mark (0.2 eV and 25%, with differences under 50% off and 85% right in sign). Trends between faces are barely tested. No measured case had a halogen, a precursor or a large ligand, or was on Mo or a compound.", "A random 75 early fragments were searched again, about three times as hard and from another seed. In rev-vdW-DF2 that found a state over 0.1 eV lower (3% of a mean formation energy) in 6 of them, by at most 0.8 eV. The larger ones among them had had about 50 to 65 starts on PET-MAD, where later ones have 112."], "first_starts_that_became_something_else_on_PET-MAD": {"cyclo[CCHCHCCHCH]*": 6, "CHCHCCHCCH*": 3, "CHCCCHCHC* + H*": 3, "cyclo[CCH(CHC)CHCH]*": 2, "others": 7}, "formation_energy_eV": {"reaction": "6 CH4(g) → CHCHCCHCHC* + 10 H2(g)", "rev-vdW-DF2": 6.58, "r²SCAN+rVV10": 7.44, "optB88-vdW": 6.71, "RPBE": 8.9, "range": "2.32 eV, 31% of their mean size (0.86 eV without RPBE)", "signs": "agree"}, "in_rev-vdW-DF2": {"bonded": "C to 3 Ni (×2); C to 1 Ni (×3); C to 2 Ni", "bonds_to_the_slab_Å": {"C1–Ni(s)": [1.81, 1.86, 1.89], "C2–Ni(s)": [2.28], "C4–Ni(s)": [2.13], "C6–Ni(s)": [1.91, 2.04], "C7–Ni(s)": [2.08], "C9–Ni(s)": [1.89, 2.03, 2.2]}, "own_bonds_Å": {"C1–C2": 1.42, "C2–C4": 1.44, "C4–C6": 1.45, "C6–C7": 1.45, "C7–C9": 1.43}, "bader_charge_e": -1.11, "bader_charges_e": {"C1": -0.45, "C2": -0.05, "C4": -0.09, "C6": -0.26, "C7": -0.08, "C9": -0.35}, "work_function_eV": {"clean": 5.33, "with_it": 4.54}, "d_band_centre_of_the_bonded_atoms_when_clean_eV": -1.46, "moment_of_the_cell_μB": {"clean": 41.45, "with_it": 38.2}, "largest_move_of_a_slab_atom_Å": 0.18, "wavenumbers_cm-1": "151 171 235 292 311 341 395 439 463 485 510 543 681 691 758 862 888 974 1012 1147 1152 1185 1210 1319 1341 1382 2863 2949 2980 3002", "poses_and_their_eV_above_it_on_the_structures_mesh": [["C to 3 Ni (×3); C to 1 Ni (×3)", -0.01], ["C to 3 Ni (×2); C to 1 Ni (×3); C to 2 Ni", 0.0], ["C to 3 Ni (×2); C to 2 Ni; C to 1 Ni", 0.06], ["C to 3 Ni (×2); C to 2 Ni; C to 1 Ni", 0.17]], "structure_Å": "C1 0.00 0.00 1.16; C2 -0.44 -0.99 2.08; H3 -1.21 -0.72 2.82; C4 0.05 -2.34 2.17; H5 -0.48 -2.94 2.92; C6 1.17 -3.01 1.55; C7 1.46 -4.35 2.04; H8 0.89 -4.69 2.93; C9 2.41 -5.25 1.48; H10 2.60 -6.15 2.11; Ni(s) -1.42 -0.57 0.06; Ni(s) 1.22 -0.50 -0.08; Ni(s) -0.10 1.56 0.17; Ni(s) -0.21 -2.70 0.09; Ni(s) 2.33 -2.58 0.09; Ni(s) 1.01 -4.85 0.07; Ni(s) 2.32 -6.92 0.06; Ni(s) 3.60 -4.81 0.08"}, "run_times": ["a search for a fragment's poses with the learned potential PET-MAD (74 atoms): 799 s on 16 vCPUs (AMD EPYC).", "relaxations with a learned potential, and not DFT (74 atoms): 26 s on one shared H100.", "rev-vdW-DF2 relaxation of a slab, 6 runs (64 to 74 atoms): 78 to 422 s each on 16 vCPUs (AMD EPYC, Intel Xeon).", "rev-vdW-DF2 single point on a slab, with a search for lower electronic states, 4 runs (64 to 74 atoms): 145 to 197 s each on 16 vCPUs (AMD EPYC, Intel Xeon).", "r²SCAN+rVV10 single point on a slab, with a search for lower electronic states, 2 runs (64 to 74 atoms): 550 to 1,684 s each on 16 vCPUs (Intel Xeon).", "optB88-vdW single point on a slab, with a search for lower electronic states, 2 runs (64 to 74 atoms): 158 to 177 s each on 16 vCPUs (AMD EPYC).", "RPBE single point on a slab, with a search for lower electronic states, 2 runs (64 to 74 atoms): 247 to 316 s each on 16 vCPUs (Intel Xeon).", "rev-vdW-DF2 force constants of an adsorbate by finite differences in the DFT code, 2 runs (74 atoms): 861 to 1,317 s each on 16 vCPUs (AMD EPYC, Intel Xeon)."]}